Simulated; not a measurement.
{"series": "on hydroxylated α-Al₂O₃(0001), with 15.3 bridging OH per nm²: Zr(NEtMe)₄ loses one NEtMe after another, the first as it arrives from the gas", "what_changes": "the number of ligands already lost", "about": "These values are gathered from the members' own records, and the series may have further members that aren't given here. A pair of members is compared in the methods that have both. The methods disagree on it if two put it in opposite orders, each by more than any stated margin, and it's otherwise too close to tell if one is within that margin. Signs are counted likewise. A percentage is null where the mean size is within the margin. Agreement between methods doesn't show that they're right.", "quantities": [{"quantity": "the barrier from the lowest earlier minimum on the surface to the saddle, in eV", "methods_and_checks": ["Plane-wave PAW DFT on slabs in VASP 6.6.1, with no zero-point terms. A learned potential proposed the structures, r²SCAN+rVV10 converged them, and any other method is a single point on those. This sort of step missed our check against measurements. Against 4 measured apparent activation energies, of silanes with silica's OH and of water with Al–CH₃, with zero-point terms added, r²SCAN+rVV10 was off by 0.27 eV on average (31% of their mean size), and too low in 2. On the same structures the error was 0.26 eV (30%) in HSE06-D3(BJ), 0.28 eV (33%) in rev-vdW-DF2, 0.48 eV (56%) in RPBE. Of 5 differences over 0.3 eV between those cases, r²SCAN+rVV10 had the right sign in 3, and was off by 0.45 eV (55%) on average. One reference was measured in supercritical CO₂, and one is our slope through two measured rates. No barrier of a metal precursor, or on a nitride, was checked. As a rough test of energies, one molecule's ligand exchanges in r²SCAN+rVV10 released this share of a whole cycle's measured heat, which includes the film's condensation: 72% for Al₂O₃. These checks, and any counts of repeated searches, are from calculations in our DFT code, another code. On our DFT code's structures for 81 cases, VASP's barriers and energies differed from that code's by a mean 0.016 eV in r²SCAN+rVV10 (1.4% of their mean size), by 0.009 eV or less in HSE06-D3(BJ) and RPBE (under 1%), and by 0.031 eV in rev-vdW-DF2 (3%). In the 38 quickest of 64 cases that were repeated whole, r²SCAN+rVV10's values differed by a median 0.013 eV (1%). But three of those searches ended with another path or site, and had values up to fourfold, or 1.5 eV, apart. RPBE has no dispersion term, so can put a state that dispersion binds, as it does a large adsorbed molecule, far too high. The methods' agreement is therefore also counted without it."], "members": [{"member": "1", "note": "Its own record lists a doubt. Its largest rise ends at a product far above its lowest.", "r²SCAN+rVV10": 0.04, "HSE06-D3(BJ)": 0.05, "rev-vdW-DF2": 0.01, "RPBE": 0.13}, {"member": "2", "r²SCAN+rVV10": 0.1, "HSE06-D3(BJ)": 0.11, "rev-vdW-DF2": 0.08, "RPBE": 0.13}], "agreement": {"margin": 0.03, "all methods but RPBE": {"on_each_member's_sign": {"agree": 1, "disagree": 0, "too_close_to_tell": 1}, "on_each_pair's_order": {"agree": 1, "disagree": 0}}, "all methods": {"on_each_member's_sign": {"agree": 1, "disagree": 0, "too_close_to_tell": 1}, "on_each_pair's_order": {"agree": 0, "disagree": 0, "too_close_to_tell": 1}}, "HSE06-D3(BJ) against r²SCAN+rVV10": {"on_each_member's_sign": {"agree": 2, "disagree": 0}, "on_each_pair's_order": {"agree": 1, "disagree": 0}, "mean_difference": 0.01, "mean_absolute_difference_as_percent_of_the_mean_size": 14.3, "mean_absolute_difference_in_changes_between_members_as_percent_of_their_mean_size": 0.0}, "rev-vdW-DF2 against r²SCAN+rVV10": {"on_each_member's_sign": {"agree": 1, "disagree": 0, "too_close_to_tell": 1}, "on_each_pair's_order": {"agree": 1, "disagree": 0}, "mean_difference": -0.025, "mean_absolute_difference_as_percent_of_the_mean_size": 35.7, "mean_absolute_difference_in_changes_between_members_as_percent_of_their_mean_size": 16.7}, "RPBE against r²SCAN+rVV10": {"on_each_member's_sign": {"agree": 2, "disagree": 0}, "on_each_pair's_order": {"agree": 0, "disagree": 0, "too_close_to_tell": 1}, "mean_difference": 0.06, "mean_absolute_difference_as_percent_of_the_mean_size": 85.7, "mean_absolute_difference_in_changes_between_members_as_percent_of_their_mean_size": 100.0}}}, {"quantity": "the largest rise on the whole way from the reactants to the products, any desorption included, in eV", "methods_and_checks": ["Plane-wave PAW DFT on slabs in VASP 6.6.1, with no zero-point terms. A learned potential proposed the structures, r²SCAN+rVV10 converged them, and any other method is a single point on those. This sort of step missed our check against measurements. Against 4 measured apparent activation energies, of silanes with silica's OH and of water with Al–CH₃, with zero-point terms added, r²SCAN+rVV10 was off by 0.27 eV on average (31% of their mean size), and too low in 2. On the same structures the error was 0.26 eV (30%) in HSE06-D3(BJ), 0.28 eV (33%) in rev-vdW-DF2, 0.48 eV (56%) in RPBE. Of 5 differences over 0.3 eV between those cases, r²SCAN+rVV10 had the right sign in 3, and was off by 0.45 eV (55%) on average. One reference was measured in supercritical CO₂, and one is our slope through two measured rates. No barrier of a metal precursor, or on a nitride, was checked. As a rough test of energies, one molecule's ligand exchanges in r²SCAN+rVV10 released this share of a whole cycle's measured heat, which includes the film's condensation: 72% for Al₂O₃. These checks, and any counts of repeated searches, are from calculations in our DFT code, another code. On our DFT code's structures for 81 cases, VASP's barriers and energies differed from that code's by a mean 0.016 eV in r²SCAN+rVV10 (1.4% of their mean size), by 0.009 eV or less in HSE06-D3(BJ) and RPBE (under 1%), and by 0.031 eV in rev-vdW-DF2 (3%). In the 38 quickest of 64 cases that were repeated whole, r²SCAN+rVV10's values differed by a median 0.013 eV (1%). But three of those searches ended with another path or site, and had values up to fourfold, or 1.5 eV, apart. RPBE has no dispersion term, so can put a state that dispersion binds, as it does a large adsorbed molecule, far too high. The methods' agreement is therefore also counted without it."], "members": [{"member": "1", "note": "Its own record lists a doubt. Its largest rise ends at a product far above its lowest.", "r²SCAN+rVV10": 0.99, "HSE06-D3(BJ)": 0.9, "rev-vdW-DF2": 0.93, "RPBE": 0.13}, {"member": "2", "r²SCAN+rVV10": 0.86, "HSE06-D3(BJ)": 0.81, "rev-vdW-DF2": 0.8, "RPBE": 0.13}], "agreement": {"margin": 0.03, "all methods but RPBE": {"on_each_member's_sign": {"agree": 2, "disagree": 0}, "on_each_pair's_order": {"agree": 1, "disagree": 0}}, "all methods": {"on_each_member's_sign": {"agree": 2, "disagree": 0}, "on_each_pair's_order": {"agree": 0, "disagree": 0, "too_close_to_tell": 1}}, "HSE06-D3(BJ) against r²SCAN+rVV10": {"on_each_member's_sign": {"agree": 2, "disagree": 0}, "on_each_pair's_order": {"agree": 1, "disagree": 0}, "mean_difference": -0.07, "mean_absolute_difference_as_percent_of_the_mean_size": 7.6, "mean_absolute_difference_in_changes_between_members_as_percent_of_their_mean_size": 30.8}, "rev-vdW-DF2 against r²SCAN+rVV10": {"on_each_member's_sign": {"agree": 2, "disagree": 0}, "on_each_pair's_order": {"agree": 1, "disagree": 0}, "mean_difference": -0.06, "mean_absolute_difference_as_percent_of_the_mean_size": 6.5, "mean_absolute_difference_in_changes_between_members_as_percent_of_their_mean_size": 0.0}, "RPBE against r²SCAN+rVV10": {"on_each_member's_sign": {"agree": 2, "disagree": 0}, "on_each_pair's_order": {"agree": 0, "disagree": 0, "too_close_to_tell": 1}, "mean_difference": -0.795, "mean_absolute_difference_as_percent_of_the_mean_size": 85.9, "mean_absolute_difference_in_changes_between_members_as_percent_of_their_mean_size": 100.0}}}, {"quantity": "the reaction energy, in eV", "methods_and_checks": ["Plane-wave PAW DFT on slabs in VASP 6.6.1, with no zero-point terms. A learned potential proposed the structures, r²SCAN+rVV10 converged them, and any other method is a single point on those. This sort of step missed our check against measurements. Against 4 measured apparent activation energies, of silanes with silica's OH and of water with Al–CH₃, with zero-point terms added, r²SCAN+rVV10 was off by 0.27 eV on average (31% of their mean size), and too low in 2. On the same structures the error was 0.26 eV (30%) in HSE06-D3(BJ), 0.28 eV (33%) in rev-vdW-DF2, 0.48 eV (56%) in RPBE. Of 5 differences over 0.3 eV between those cases, r²SCAN+rVV10 had the right sign in 3, and was off by 0.45 eV (55%) on average. One reference was measured in supercritical CO₂, and one is our slope through two measured rates. No barrier of a metal precursor, or on a nitride, was checked. As a rough test of energies, one molecule's ligand exchanges in r²SCAN+rVV10 released this share of a whole cycle's measured heat, which includes the film's condensation: 72% for Al₂O₃. These checks, and any counts of repeated searches, are from calculations in our DFT code, another code. On our DFT code's structures for 81 cases, VASP's barriers and energies differed from that code's by a mean 0.016 eV in r²SCAN+rVV10 (1.4% of their mean size), by 0.009 eV or less in HSE06-D3(BJ) and RPBE (under 1%), and by 0.031 eV in rev-vdW-DF2 (3%). In the 38 quickest of 64 cases that were repeated whole, r²SCAN+rVV10's values differed by a median 0.013 eV (1%). But three of those searches ended with another path or site, and had values up to fourfold, or 1.5 eV, apart. RPBE has no dispersion term, so can put a state that dispersion binds, as it does a large adsorbed molecule, far too high. The methods' agreement is therefore also counted without it."], "members": [{"member": "1", "note": "Its own record lists a doubt. Its largest rise ends at a product far above its lowest.", "r²SCAN+rVV10": 0.22, "HSE06-D3(BJ)": 0.12, "rev-vdW-DF2": 0.13, "RPBE": -1.06}, {"member": "2", "r²SCAN+rVV10": 0.14, "HSE06-D3(BJ)": 0.11, "rev-vdW-DF2": 0.09, "RPBE": -1.05}], "agreement": {"margin": 0.03, "all methods but RPBE": {"on_each_member's_sign": {"agree": 2, "disagree": 0}, "on_each_pair's_order": {"agree": 0, "disagree": 0, "too_close_to_tell": 1}}, "all methods": {"on_each_member's_sign": {"agree": 0, "disagree": 2}, "on_each_pair's_order": {"agree": 0, "disagree": 0, "too_close_to_tell": 1}}, "HSE06-D3(BJ) against r²SCAN+rVV10": {"on_each_member's_sign": {"agree": 2, "disagree": 0}, "on_each_pair's_order": {"agree": 0, "disagree": 0, "too_close_to_tell": 1}, "mean_difference": -0.065, "mean_absolute_difference_as_percent_of_the_mean_size": 36.1, "mean_absolute_difference_in_changes_between_members_as_percent_of_their_mean_size": 87.5}, "rev-vdW-DF2 against r²SCAN+rVV10": {"on_each_member's_sign": {"agree": 2, "disagree": 0}, "on_each_pair's_order": {"agree": 1, "disagree": 0}, "mean_difference": -0.07, "mean_absolute_difference_as_percent_of_the_mean_size": 38.9, "mean_absolute_difference_in_changes_between_members_as_percent_of_their_mean_size": 50.0}, "RPBE against r²SCAN+rVV10": {"on_each_member's_sign": {"agree": 0, "disagree": 2}, "on_each_pair's_order": {"agree": 0, "disagree": 0, "too_close_to_tell": 1}, "mean_difference": -1.23, "mean_absolute_difference_as_percent_of_the_mean_size": 686.1, "mean_absolute_difference_in_changes_between_members_as_percent_of_their_mean_size": 112.5}}}]}